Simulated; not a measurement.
{"formula": "Dy3BiO7", "space_group": "Cmcm", "property": "band gap", "method": {"name": "HSE06, without phonons or spin–orbit coupling, but for the values that name the coupling", "program": "our DFT code", "known_error": "In our tests on six semiconductors with 4f electrons in the core, HSE06's gap was narrower than the measured one, mostly an edge of absorption, by 0.35 eV on average and by up to 0.6."}, "notes": ["Real 4f levels can lie within the gap, and absorb light below it.", "Coordinates of k are in the reciprocal axes of the conventional cell.", "The remaining notes are on the crystal's structure and ground state.", "Dy is calculated as trivalent, with its 4f electrons held in the core, so their moment and levels are left out. Its PAW file is pslibrary's, regenerated with an added f projector that was set by agreement with VASP.", "The ground state's values with spin–orbit coupling are our DFT code's without it, plus the changes that VASP finds in r²SCAN, since our DFT code can't add it with our PAW files that hold 4f electrons in the core."], "caution": "The crystal's structure or ground state is in some doubt; see the notes after the results.", "values": {"band_gap_eV": 2.74, "gap_type": "indirect", "valence_top_at": "zone-boundary point k = (0, 1, 0)", "conduction_bottom_at": "Γ", "least_direct_gap_eV": 3.02, "least_direct_gap_at": "Γ", "band_gap_with_spin_orbit_eV": 2.76, "least_direct_gap_with_spin_orbit_eV": 3.04}, "structure": {"cell": {"a": 7.508, "b": 10.621, "c": 7.593}, "sites": [["Dy", "4a", 0, 0, 0], ["Dy", "8g", 0.2335, 0.2647, 0.25], ["Bi", "4b", 0, 0.5, 0], ["O", "4c", 0, 0.1364, 0.25], ["O", "4c", 0, 0.4158, 0.25], ["O", "4c", 0, 0.8686, 0.25], ["O", "16h", 0.2079, 0.3737, 0.5301]], "relaxed_in": "r²SCAN", "starting_structure": "a calculated one from the Alexandria database"}, "ground_state": {"method": "r²SCAN", "program": "our DFT code", "energy_above_hull_meV_per_atom": 13, "band_gap_eV": 1.79, "band_gap_with_spin_orbit_eV": 1.81, "magnetic_order_without_4f_moments": "none"}, "notes_on_the_results": {"notes": ["The gap with spin–orbit coupling is HSE06's, plus the 0.02 eV that the coupling adds to the gap in VASP's r²SCAN on this structure. That is only an estimate. The least direct gap with it is estimated in the same way. The coupling can't be added in our DFT code, since our PAW files with 4f electrons in the core are only scalar-relativistic.", "The remaining notes are on the crystal's structure and ground state.", "The crystal lies 13 meV per atom above another structure of this formula, one built by analogy with a form of Er₃TaO₇, in space group P-1."]}, "run_times": {"this_property": ["Our DFT code, HSE06 single point with band energies (22 atoms, 45 k-points, bands at 6 k-points): 5.4 min on 16 vCPUs (AMD EPYC)."]}}